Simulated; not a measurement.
{"formula": "Ba2SmInSe5", "space_group": "Cmc2_1", "property": "the gap and the moments in a hybrid functional", "method": {"name": "a hybrid functional, starting from the crystal as relaxed in r²SCAN+rVV10", "program": "dft", "settings": {"hybrid": "r2SCAN0"}, "run_in": "r²SCAN0", "as_run": ["The DFT code calculated the crystal as relaxed in r²SCAN+rVV10, with no atom moved, in r²SCAN0, which has 25% exact exchange at every range, with the rest of exchange and correlation from r²SCAN."], "in_general": "Bands and any moments are made self-consistent in the hybrid from the ground state's magnetic order, with atoms held and without spin–orbit coupling. The less a crystal screens, the more exact exchange it needs. In our tests against 125 nonmagnetic solids' measured gaps, HSE06 was mostly nearer where PBE0 gave under 5 eV, which averaged 0.5 too wide. PBE0 was nearer above. Beyond 6.5 eV both fell short. The DFT code gives the levels and the moments, and our own scripts find the band edges among them.", "caveats": ["The 4f electrons of Sm are held in the core, so these bands lack their levels, some of which may really lie inside a gap.", "Our PAW files hold the 4f electrons of Sm in the core, as those of a trivalent ion, so its 4f moments and levels are left out unless a method treats that shell by name."]}, "notes": ["The DFT code calculated the crystal as relaxed in r²SCAN+rVV10, with no atom moved, in r²SCAN0, which has 25% exact exchange at every range, with the rest of exchange and correlation from r²SCAN.", "The 4f electrons of Sm are held in the core, so these bands lack their levels, some of which may really lie inside a gap."], "structure": {"cell": {"a": 4.302, "b": 18.905, "c": 13.325}, "sites": [["Ba", "4a", 0, 0.1164, 0], ["Ba", "4a", 0, 0.1312, 0.3675], ["Sm", "4a", 0, 0.211, 0.6646], ["In", "4a", 0, 0.4486, 0.2449], ["Se", "4a", 0, 0.0481, 0.6322], ["Se", "4a", 0, 0.2909, 0.021], ["Se", "4a", 0, 0.3143, 0.3158], ["Se", "4a", 0, 0.3588, 0.6813], ["Se", "4a", 0, 0.4948, 0.9166]], "relaxed_in": "r²SCAN+rVV10", "starting_structure": "a measured one from the Crystallography Open Database"}, "values": {"band_gap_by_r²SCAN0_in_eV": 2.88}, "notes_on_the_results": {"notes": ["Band gap (r²SCAN0): 2.88 eV, direct, at Γ. r²SCAN+rVV10's own gap is 1.51 eV, and direct."]}, "run_times": {"this_calculation": ["r²SCAN0 single point with band energies (18 atoms, 20 k-points, bands at 2 k-points): 1.8 min on 32 vCPUs (AMD EPYC)."]}}